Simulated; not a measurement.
{"formula": "MgIrGa3", "space_group": "P2_1/m", "property": "electric field gradients and quadrupole couplings", "method": {"name": "r²SCAN", "program": "dft", "known_error": "These runs use's own PAW data, which differ from the ground state's."}, "notes": ["The gradients are for atoms at rest. Vzz is the tensor's principal value of largest size. A coupling is the size of eQVzz/h, for the isotope's tabulated quadrupole moment Q (Stone, IAEA, INDC(NDS)-0833, 2021). A site's number counts its element's sites in the structure's order.", "Spin–orbit coupling is left out, which can move the gradients at and beside Ir. In our tests it moved some heavy elements' by next to nothing, and Bi's in Bi₂Se₃ by over half."], "caution": "Some of these results are doubtful; see the notes after them.", "values": {"sites": {"Mg": {"Vzz_1e21_V_per_m2": 1.93, "asymmetry": 0.97, "isotope": "25Mg", "quadrupole_coupling_size_MHz": 9.28, "highest_NQR_line_MHz": 2.47}, "Ir": {"Vzz_1e21_V_per_m2": 22.5, "asymmetry": 0.5, "Vzz_axis": "along b", "isotope": "191Ir", "quadrupole_coupling_size_MHz": 445, "highest_NQR_line_MHz": 231}, "Ga1": {"Vzz_1e21_V_per_m2": -12.5, "asymmetry": 0.12, "isotope": "69Ga", "quadrupole_coupling_size_MHz": 51.6, "highest_NQR_line_MHz": 25.9}, "Ga2": {"Vzz_1e21_V_per_m2": -7.52, "asymmetry": 0.25, "isotope": "69Ga", "quadrupole_coupling_size_MHz": 31.1, "highest_NQR_line_MHz": 15.7}, "Ga3": {"Vzz_1e21_V_per_m2": -8.37, "asymmetry": 0.11, "isotope": "69Ga", "quadrupole_coupling_size_MHz": 34.6, "highest_NQR_line_MHz": 17.3}}}, "structure": {"cell": {"a": 6.558, "b": 3.396, "c": 7.965, "beta": 107.94}, "sites": [["Mg", "2e", 0.1717, 0.25, 0.1687], ["Ir", "2e", 0.4813, 0.25, 0.7475], ["Ga", "2e", 0.0795, 0.25, 0.6515], ["Ga", "2e", 0.6624, 0.25, 0.5001], ["Ga", "2e", 0.6795, 0.25, 0.0808]], "relaxed_in": "r²SCAN", "starting_structure": "a calculated one from the Alexandria database"}, "ground_state": {"method": "r²SCAN", "program": "dft", "energy_above_hull_meV_per_atom": 107, "magnetic_order": "none"}, "notes_on_the_results": {"notes": ["By Löwdin's projections in the DFT code, Ir's d orbitals hold 8.24 electrons, and dxy + dx²−y² − (dxz + dyz)/2 − dz² is −0.04, with z along the axis of Vzz. These counts move charge from anions to cations, so they compare only between sites with like neighbours, and to about 0.03 electron. A positive imbalance makes Vzz more positive, but uneven p orbitals, which aren't counted, often outweigh it.", "The gradient at Ir is less sure than the known error says.", "At Mg, Ga1, Ga2 and Ga3, a coarser mesh of k-points may change the gradient by up to a quarter, or by 0.04 × 10²¹ V/m² where it is small.", "Where the asymmetry is near 1, Vzz's sign and axis say little."]}, "run_times": {"this_property": ["r²SCAN single point with electric field gradients (10 atoms, 2,304 k-points): 74 s on 16 vCPUs (Intel Xeon).", "r²SCAN single point with electric field gradients on a coarser k-mesh as a check (10 atoms, 1,120 k-points): 98 s on 4 vCPUs (Intel Xeon).", "r²SCAN single point (10 atoms, 540 k-points): 11 s on 16 vCPUs (AMD EPYC).", "Together these used 29 vCPU-minutes."]}}